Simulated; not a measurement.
{"formula": "ZrAuZnGa", "space_group": "Pmmm", "property": "optical response and colour of a metal", "method": {"name": "r²SCAN", "program": "dft", "known_error": "In our tests on 21 metals, its reflectance near 633 nm missed the measured one by 4 percentage points in the median, but by 19 to 28 in copper, TiN and AuAl₂, and in an earlier test by 38 in VN."}, "notes": ["The spectrum is that of independent particles, without local fields or spin–orbit coupling. The free electrons' damping isn't calculated, but taken as 0.1 eV. The transitions between bands are smeared by 0.1 eV, and their lifetimes, which would smooth peaks and dips, are left out.", "A reflectance is a flat surface's at normal incidence, and the colour is that of its mirror reflection in daylight. They and ε are means over polarisations. The film is free-standing and has that mean ε, and the sunlight is AM1.5G. The sphere is far smaller than the wavelength, and a value for a range is a mean over photon energy.", "r²SCAN puts the filled d bands of Au too high, so any transitions from them begin too low, in a true metal by some tenths of an eV.", "The lowest plasmon is taken as the first energy at which ε₁ rises through zero with an ε₂ under 2, or under 5 if that zero is sharp. The strongest peak of energy loss can lie far higher. Over 8 eV ε₁ often grazes zero, so the plasmon can be many eV wide, and another zero could have counted. Its energy hasn't been tested against measurement."], "values": {"unscreened_plasma_energy_of_free_electrons_eV": 5.24, "least_unscreened_plasma_energy_over_polarisations_eV": 4.98, "polarisation_of_plasmon_and_onset": "none, as they are those of the mean ε", "lowest_plasmon_eV": 14.3, "interband_onset_eV": null, "reflectance_percent": {"450 nm": 46, "550 nm": 45, "633 nm": 46, "650 nm": 47}, "permittivity_at_633_nm": {"ε1": 1.6, "ε2": 14}, "interband_ε2": {"0.5 eV": 43, "0.75 eV": 32, "1 eV": 25, "1.25 eV": 19, "1.5 eV": 17, "2 eV": 14, "3 eV": 15, "5 eV": 12}, "colour_CIELAB": {"L*": 73, "a*": 2, "b*": -1, "C*": 2}, "sunlight_absorbed_by_an_opaque_piece_percent": 44, "daylight_through_a_10_nm_film_percent": 31, "width_of_hyperbolic_range_eV": 0.0, "absorption_of_a_small_sphere_in_water_um2_per_um3": {"400 to 700 nm": 15, "700 to 1350 nm": 7.0}, "mean_interband_ε2_from_800_to_2500_nm": 26}, "structure": {"cell": {"a": 4.047, "b": 4.027, "c": 4.242}, "sites": [["Zr", "1a", 0, 0, 0], ["Au", "1d", 0.5, 0, 0.5], ["Zn", "1g", 0, 0.5, 0.5], ["Ga", "1f", 0.5, 0.5, 0]], "relaxed_in": "r²SCAN", "starting_structure": "a calculated one from the Alexandria database"}, "ground_state": {"method": "r²SCAN", "program": "dft", "energy_above_hull_meV_per_atom": 66, "magnetic_order": "none"}, "notes_on_the_results": {"notes": ["The free electrons' plasma energy is 5.24 eV (5.3 along a, 5.0 along b and 5.5 along c). The mean ε₁ first rises through zero at 1.85 eV, but with an ε₂ of 14 that is too damped to count as a plasmon. The lowest zero that is sharp, or has little loss, is the plasmon at 14.30 eV.", "The mean ε₂ of the transitions between bands is already over 1 at 0.3 eV, the lowest energy that is looked at, so no onset is given. A clear window, in which it stays under 1 just above the plasmon, is looked for only where the plasmon lies under 5 eV.", "At 633 nm, depending on the polarisation, it reflects 48% along a, 47% along b and 43% along c, a contrast of 6 points by the unrounded values.", "The absorption of a small sphere of it in water has no strong, clear peak between 0.5 and 5 eV, but rises to 44 μm² per μm³ by 5 eV. The sphere's plasmon needs ε₁ near −3.5 and a small ε₂.", "From 3.18 eV to 4.81 eV, ε₁ is negative for one polarisation and positive for another, and that is the widest of several such stretches. But to count as hyperbolic it has to be larger in size than ε₂ in both, and no such range is 0.05 eV wide. Within that stretch it comes nearest at 3.80 eV, where ε is 2.0 + 11i along a, 3.7 + 12i along b and −3.2 + 11i along c."]}, "run_times": {"this_property": ["r²SCAN single point with independent-particle optics (4 atoms, 896 k-points, 448-point k-mesh for the optics, 57 bands, k·p interpolation between the k-points): 32 s on 4 vCPUs (AMD EPYC)."]}}